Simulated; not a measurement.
{"formula": "Bi4GeTe7", "space_group": "P-3m1", "property": "a calculation that gave no result", "of": "relaxed structure and ground state", "method": {"name": "r²SCAN-L", "program": "VASP 6.6.1", "in_general": "The crystal is relaxed with density functional theory in VASP, a plane-wave PAW code, using r²SCAN-L, a meta-GGA functional that takes the density's Laplacian in place of the orbitals' kinetic energy, with spin. DFT starts from a learned potential's guess (PET-MAD or PET-OMat) where that lies near the starting structure, and from the starting structure too where the guess goes far. A few collinear magnetic orders are tried wherever a moment survives, and the relaxation keeps the starting symmetry unless such an order lowers it. All this is at 0 K, for perfectly ordered crystals, without zero-point energy, spin–orbit coupling, a Hubbard U or long-range dispersion forces. VASP gives the energies, forces and stresses, and our own optimiser moves the atoms and the cell, with the stress corrected for the finite cutoff. With moments it converges badly in VASP at these settings. In our tests on 16 small magnets a tenth of its runs failed, and only four crystals had a result after four or more hours on 16 CPUs. Four elements that it doesn't take here converged in it to energies that seem too low by over 0.1 eV per atom, and a compound could do the same.", "caveats": ["The real crystal has Ge and Bi partly mixed. This is an ordered model of it."]}, "notes": ["Its times may leave out other runs that it had begun."], "structure": {"relaxed_in": null, "starting_structure": "a calculated one from the Materials Project", "before_relaxation": {"space_group": "P-3m1", "cell": {"a": 4.383, "c": 24.914}, "sites": [["Bi", "2d", "1/3", "2/3", 0.1505], ["Bi", "2d", "1/3", "2/3", 0.4173], ["Ge", "1a", 0, 0, 0], ["Te", "1b", 0, 0, 0.5], ["Te", "2c", 0, 0, 0.2199], ["Te", "2d", "1/3", "2/3", 0.652], ["Te", "2d", "1/3", "2/3", 0.9335]]}}, "notes_on_the_results": {"notes": ["The electrons did not reach self-consistency."]}, "run_times": {"this_calculation": ["VASP, r²SCAN-L single point, with its SCF unconverged, 2 runs (12 atoms, 25 k-points, spin-polarised, light settings): 57 to 59 min each on 4 vCPUs (Intel Xeon).", "VASP, check of an input that wasn't run, unfinished: 2 s on 4 vCPUs (Intel Xeon).", "Together these used 7.7 vCPU-hours."]}}